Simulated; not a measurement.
{"formula": "Y2Co2Ag", "space_group": "P4/mbm", "property": "relaxed structure and formation energy", "method": {"name": "r²SCAN", "program": "dft", "known_error": "On magnetic metals in our tests, it missed measured formation enthalpies by 0.08 eV per atom and volumes by 2% on average. Its competing phases and elements may have used any of our builds. Put on one zero, their energies agreed within 0.13 meV per atom in nine of ten, but about one magnetic run in fifty ended in another state."}, "notes": ["A learned potential took the relaxation's first steps, and DFT finished it. No distortion of lower symmetry was looked for, except any that an order of spins or orbitals brings, so the crystal may be unstable against one.", "The hull is built from a list of measured and predicted phases of these elements, in the same method. Most of those were relaxed by a learned potential and then loosely by DFT, which in a few left the potential's cell as it was.", "In our tests the cohesive energies of 22 transition metals missed by 0.4 eV per atom on average, and a compound carries its elements' errors in proportion.", "The states at the Fermi level are averaged over about 0.1 eV.", "The formation energy is relative to hcp Y (ferromagnetic in r²SCAN, unlike the real metal; the moments lower that metal by about 40 meV per Y atom), ferromagnetic fcc Co (lower in r²SCAN than its usual form) and fcc Ag.", "Our list of phases has no other structure of this formula, so none was compared.", "r²SCAN puts the magnetic metals Cr, Fe and Co too low in energy beside many of their compounds, so one that has been made can seem unstable, most of all where that element is among its competing phases. In our tests, the formation energies of CoSb, Co₂P, Zr₂Co, HfCo₂, FeGe, FeSi and Cr₃Si lay about 0.1 to 0.2 eV per atom above measured ones, but those of Pt's alloys with Cr or Fe (CrPt₃, FePt, FePt₃ and Fe₃Pt) lay about as far below.", "r²SCAN can give a metal moments that are too large, or that the real one lacks, and can choose the wrong order."], "structure": {"cell": {"a": 7.298, "c": 3.71}, "sites": [["Y", "4g", 0.1819, 0.6819, 0], ["Co", "4h", 0.3901, 0.8901, 0.5], ["Ag", "2b", 0, 0, 0.5]], "relaxed_in": "r²SCAN", "before_relaxation": {"source": "a calculated one from the Alexandria database", "space_group": "P4/mbm", "cell": {"a": 7.059, "c": 3.849}, "sites": [["Y", "4g", 0.1792, 0.6792, 0], ["Co", "4h", 0.386, 0.886, 0.5], ["Ag", "2b", 0, 0, 0.5]]}}, "values": {"formation_energy_eV_per_atom": -0.074, "energy_above_hull_meV_per_atom": 135, "cohesive_energy_eV_per_atom": 4.19, "band_gap_eV": 0.0, "states_at_fermi_level_per_eV_per_atom": 0.63, "unenhanced_sommerfeld_coefficient_mJ_per_K2_per_mol_of_atoms": 1.5, "density_g_per_cm3": 6.78, "volume_Å3_per_atom": 19.76, "magnetic_order": "ferromagnetic", "kind_of_order_is_decided_in_this_method": true, "net_moment_μB_per_formula_unit": 1.89, "dimensions_of_bonding": 3, "is_polar": false, "nearest_neighbours_Å": {"Co–Co": 2.27, "Y–Co": 2.84, "Co–Ag": 2.96}, "neighbours": {"Y": "6 Co (2 at 2.84 and 4 at 2.87 Å) and 4 Ag at 3.25 Å", "Co": "1 Co at 2.27 Å, 6 Y (2 at 2.84 and 4 at 2.87 Å) and 2 Ag at 2.96 Å", "Ag": "4 Co at 2.96 Å, 8 Y at 3.25 Å and 2 Ag at 3.71 Å"}, "shortest_distances_of_other_pairs_Å": {"Y–Y": 3.71}, "lowest_mixture_of_other_formulas": [{"formula": "Y3Co8", "space_group": "Im-3m", "share_of_atoms": 0.44, "formation_energy_eV_per_atom": -0.14, "structure_is_by_analogy": true}, {"formula": "YAg", "space_group": "Pm-3m", "share_of_atoms": 0.4, "formation_energy_eV_per_atom": -0.323, "structure_is_from": "the Materials Project"}, {"formula": "YCo", "space_group": "R-3m", "share_of_atoms": 0.16, "formation_energy_eV_per_atom": -0.116, "structure_is_from": "the Materials Project"}], "energy_above_that_mixture_meV_per_atom": 135}, "run_times": {"relaxation_and_ground_state": ["The learned potential PET-OMat, first guess at the structure, which DFT may not use (10 atoms): 9 s on 4 vCPUs (AMD EPYC).", "r²SCAN single point, 8 runs (10 atoms): from 10 s (160 k-points, light settings) to 63 s (160 k-points, spin-polarised, light settings) on 4 vCPUs (Intel Xeon), summing to 3.8 min.", "r²SCAN single point, 13 runs (spin-polarised): from 7 s (20 atoms, 80 k-points, light settings) to 2.2 min (40 atoms, 128 k-points) on 16 vCPUs, summing to 5.9 min.", "r²SCAN relaxation, 7 runs (spin-polarised): from 10 s (10 atoms, 448 k-points, 4 steps) to 5.7 min (40 atoms, 75 k-points, 9 steps) on 16 vCPUs, summing to 10 min.", "r²SCAN single point with band energies (10 atoms, 512 k-points, bands at 138 k-points, spin-polarised): 22 s on 16 vCPUs (AMD EPYC).", "Together these used 4.7 vCPU-hours."]}}